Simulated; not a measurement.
{"formula": "MnRh4", "space_group": "I4/m", "property": "phonon-limited electrical resistivity", "method": {"name": "Harmonic phonons and their coupling to each spin's electrons by linear response in PBEsol, without spin–orbit coupling, and then the Boltzmann equation with the spins held in the ground state's order, whose result our own script scales to the converged plasma energies", "program": "dft", "known_error": "It leaves out magnons and disorder of the spins, and in our tests it gave 0.24 to 0.79 times the measured resistivities of seven magnets that are ordered at 300 K, and Fe's current a polarisation of 21%, against 77% measured in a film (arXiv:2412.20531)."}, "notes": ["Its metals are perfectly ordered here, and a real alloy of them may not be. The resistivity is the ordered model's. Scattering by disorder is left out, and can far outweigh the phonons', so the disordered alloy's may be many times higher.", "The mesh of phonons stands for a supercell 11 Å wide.", "The resistivity that is given without an axis is the inverse of the conductivity's mean over directions, any mean free path is a mean too, and each plasma energy a root mean square.", "Magnons and disorder of the spins are left out. They add to the resistivity and mix the two spins' currents, the more so the nearer the ordering temperature is, which isn't calculated here.", "A magnet's phonons are interpolated plainly, with no correction from the mesh for the Fermi surface, which can put λ a fifth or more off.", "These numbers are for spins that are held in order, which can itself make directions differ. If the real crystal orders only below 300 K, or not at all, then at 300 K its current isn't polarised, and any disordered moments may scatter more than the phonons do.", "It's in PBEsol since we don't run r²SCAN's linear response on magnets.", "The remaining notes are on the crystal's structure and ground state.", "r²SCAN can give a metal moments that are too large, or that the real one lacks, and can choose the wrong order."], "caution": "Some of these results are doubtful; see the notes after them.", "values": {"resistivity_300K_microohm_cm": 24, "resistivity_by_axis_300K_microohm_cm": {"a": 23, "c": 25}, "current_weighted_mean_free_path_300K_nm": 3.9, "size_of_the_currents_spin_polarisation_percent": 0, "carriers_by_spin": {"each": {"plasma_energy_eV": 3.3, "states_at_fermi_level_per_eV_per_atom": 0.6, "electron_phonon_coupling_lambda": 0.45, "transport_electron_phonon_coupling": 0.45}}}, "structure": {"cell": {"a": 6.003, "c": 3.81}, "sites": [["Mn", "2a", 0, 0, 0], ["Rh", "8h", 0.1987, 0.3976, 0]], "relaxed_in": "r²SCAN", "starting_structure": "a calculated one from the Alexandria database"}, "ground_state": {"method": "r²SCAN", "program": "dft", "energy_above_hull_meV_per_atom": 13, "magnetic_order": "antiferromagnetic"}, "notes_on_the_results": {"notes": ["The values aren't for the structure given, but for the one to which it relaxes again in PBEsol, where its volume is 3.6% smaller. The moments within its atoms' spheres are 24% below the ground state's.", "The two spins conduct alike along every direction, so the current isn't polarised.", "Any mean free path isn't scaled to the converged plasma energies, and its convergence wasn't checked. With an eighth of the points on the mesh for the Fermi surface, the resistivity differs by up to 7%. For a spin that carries much of the current, the density of states on the mesh for the Fermi surface is 3% below the converged one, so λ is probably about as much too low. The phonons' own mesh wasn't refined. At q = (0.5, 0, 0) and q = (0.5, 0, 0.5) in the reciprocal axes of the cell that is given, where a distortion would double the magnetic cell, the phonons are merely interpolated, so an instability there could be missed."]}, "run_times": {"this_property": ["PBEsol single point, 2 runs (10 atoms, spin-polarised): 5 s (72 k-points) and 26 s (648 k-points) on 4 vCPUs (Intel Xeon).", "PBEsol relaxation (10 atoms, 252 k-points, spin-polarised, 6 steps): 11 s on 16 vCPUs (Intel Xeon).", "PBEsol DFPT electron–phonon coupling with its ground state and Boltzmann resistivity (10 atoms, 216 k-points, 8-point q-mesh, 4,096-point fine k- and q-mesh, spin-polarised): 65 min on 60 vCPUs (Intel Xeon).", "Together these used 65 vCPU-hours."]}}